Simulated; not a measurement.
{"formula": "BaP4O11", "space_group": "P2_1/c", "property": "band gap under pressure", "method": {"name": "r²SCAN, from cells of slightly less and more volume with the shape and atoms relaxed, at 0 K", "program": "dft", "known_error": "In our tests of r²SCAN on nine mostly stiff crystals without moments, the gap's dE/d ln V was on average 1.0 eV from the measured one and its dE/dP 7 meV per GPa, though a soft crystal's error per GPa can be many times that."}, "notes": ["The remaining notes are on the crystal's structure and ground state.", "The gap in r²SCAN is typically 20 to 30% too narrow, by our tests."], "caution": "Some of these results are doubtful; see the notes after them.", "values": {"gap_slope_with_pressure_meV_per_GPa": null, "gap_slope_with_log_volume_eV": null, "least_direct_gap_slope_with_log_volume_eV": null, "hydrostatic_bulk_modulus_GPa": null}, "structure": {"cell": {"a": 9.377, "b": 12.836, "c": 13.034, "beta": 133.67}, "sites": [["Ba", "4e", 0.0379, 0.0178, 0.2688], ["P", "4e", 0.3391, 0.2119, 0.9199], ["P", "4e", 0.3831, 0.6657, 0.6108], ["P", "4e", 0.3882, 0.6676, 0.2748], ["P", "4e", 0.4964, 0.0008, 0.6922], ["O", "4e", 0.1919, 0.2042, 0.3435], ["O", "4e", 0.2141, 0.6108, 0.4842], ["O", "4e", 0.2225, 0.6141, 0.2401], ["O", "4e", 0.306, 0.5187, 0.0467], ["O", "4e", 0.287, 0.1005, 0.8943], ["O", "4e", 0.3104, 0.7495, 0.6557], ["O", "4e", 0.3173, 0.5217, 0.7697], ["O", "4e", 0.4585, 0.0963, 0.7552], ["O", "4e", 0.4814, 0.2373, 0.089], ["O", "4e", 0.4592, 0.0967, 0.2071], ["O", "4e", 0.5057, 0.7352, 0.5966]], "relaxed_in": "r²SCAN", "starting_structure": "a calculated one from the Materials Project"}, "ground_state": {"method": "r²SCAN", "program": "dft", "energy_above_hull_meV_per_atom": 5, "band_gap_eV": 6.1, "magnetic_order": "none"}, "notes_on_the_results": {"notes": ["Under pressure the cell's shape doesn't follow smoothly, so the numbers that follow may be far off, and don't count as results. With 2% less and more volume (steps of 0.02 in ln V), and the shape and atoms relaxed, the pressure changes by +0.40 and −0.44 GPa, which is a bulk modulus of 21.2 GPa. Each 1% of volume changes a by 0.43%, b by 0.54% and c by −0.01%, and the angles too. The r²SCAN gap changes by +10 meV when squeezed and by −17 meV when stretched, so dE/d ln V is −0.68 eV and dE/dP is 32.4 meV per GPa. The least direct gap changes by +11 meV when squeezed and by −20 meV when stretched. Those make no single slope. The squeezed side alone gives a dE/d ln V of −0.56 eV and the stretched side −1.01, and neither counts as a result.", "Its elastic constants didn't settle whether the structure is mechanically stable, and these results are for it with its symmetry kept.", "The remaining notes are on the crystal's structure and ground state.", "Learned potentials relaxed some other structures of this formula and put them higher, and DFT didn't calculate them, so one may still be lower."]}, "run_times": {"this_property": ["r²SCAN relaxation in a fixed cell, 9 runs (64 atoms, 36 k-points): from 39 s (1 step) to 3.5 min (7 steps) on 16 vCPUs, summing to 17 min.", "r²SCAN single point with band energies, 3 runs (64 atoms, 8 k-points): from 18 s (bands at 23 k-points) to 83 s (bands at 67 k-points) on 16 vCPUs, summing to 2.7 min.", "Together these used 5.4 vCPU-hours."]}}